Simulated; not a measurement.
{"material": "amorphous C₅₆Si₄₄ at 2.537 g/cm³", "nominal_atomic_percent": {"C": 56.0, "Si": 44.0}, "how_its_cells_were_made": "Learned potentials (NEPs) cooled 6 melts of about 100 atoms (starting temperature 3700 to 4000 K) at 8.1 to 35 K/ps, at the stated density. Of several coolings of each, the amorphous one of lowest energy was annealed by the learned potential PET-MAD. The amorphous ones were 6 from the NEP fitted to PBEsol. VASP, in r²SCAN+rVV10 without spin, then relaxed each glass's atoms at 0 K. Springs hindered gas molecules from forming while it was hot. The density is an input. So fast a quench leaves far more dangling bonds than a real film has, and the composition may really crystallise or unmix.", "cell": "Number 5 of 6. One cell's values scatter about the glass's.", "atoms_in_the_cell": {"C": 56, "Si": 44}, "structure": {"method": "A learned potential's quench, last relaxed in r²SCAN+rVV10 by our DFT code.", "cubic_cell_side_angstrom": 10.77, "positions_angstrom": {"C": [[0.03, 6.77, 3.99], [4.35, 1.85, 9.91], [4.02, 0.56, 0.07], [0.87, 4.55, 4.14], [2.53, 5.78, 1.69], [1.82, 9.26, 0.72], [2.36, 0.64, 2.98], [7.98, 0.94, 7.89], [7.45, 5.65, 5.47], [4.66, 7.46, 1.01], [9.01, 8.82, 7.81], [7.02, 4.02, 8.28], [5.21, 2.57, 4.78], [1.12, 0.5, 6.24], [7.25, 2.29, 10.72], [0.7, 8.28, 6.72], [2.74, 9.62, 8.61], [7.51, 7.62, 1.84], [7.94, 0.84, 2.74], [10.13, 5.72, 8.14], [3.73, 8.67, 8.7], [8.78, 9.06, 4.68], [10.18, 1.04, 4.45], [3.52, 9.75, 5.66], [5.19, 1.04, 4.62], [6.04, 7.22, 8.9], [9.54, 10.75, 10.45], [1.99, 5.32, 4.73], [0.78, 3.43, 3.25], [10.25, 7.73, 10.34], [5.04, 5.23, 3.42], [5.13, 1.55, 8.69], [10.05, 2.9, 8.58], [7.91, 3.76, 2.67], [5.11, 2.29, 2.1], [10.49, 5.34, 6.69], [10.46, 0.49, 5.95], [2.33, 3.55, 8.06], [2.65, 8.22, 3.23], [5.79, 8.2, 3.95], [5.58, 10.11, 1.62], [4.49, 1.21, 7.52], [8.68, 7.22, 1.95], [1.44, 1.51, 10.47], [6.14, 9.1, 6.75], [10.51, 4.83, 1.03], [2.18, 2.71, 0.65], [4.43, 6.7, 5.78], [5.63, 4.64, 0.37], [10.47, 9.47, 2.43], [1.99, 1.46, 5.59], [4.35, 3.31, 5.58], [8.53, 3.06, 5.72], [10.38, 5.3, 3.98], [8.23, 5.26, 10.4], [4.98, 10.2, 0.39]], "Si": [[9.64, 6.25, 0.36], [2.67, 2.67, 9.61], [9.75, 4.26, 2.55], [4.86, 7.7, 7.39], [3.98, 8.25, 4.63], [2.84, 7.74, 1.34], [4.94, 8.37, 10.13], [3.32, 0.47, 4.58], [8.56, 1.26, 0.83], [6.0, 0.76, 2.78], [9.27, 10.5, 3.47], [10.59, 9.26, 0.49], [9.71, 8.03, 3.33], [4.52, 5.65, 1.58], [8.92, 4.44, 8.87], [10.4, 1.76, 10.19], [6.52, 5.46, 9.58], [1.1, 1.75, 3.93], [2.02, 9.65, 6.87], [9.87, 9.33, 6.27], [3.17, 2.46, 6.84], [5.91, 3.59, 3.26], [7.13, 4.15, 6.46], [0.59, 4.15, 7.94], [7.18, 8.65, 8.28], [1.4, 4.26, 1.41], [3.83, 5.06, 5.0], [3.37, 1.59, 1.63], [7.54, 3.98, 0.79], [10.23, 7.59, 8.53], [1.82, 6.57, 3.3], [0.75, 6.65, 5.78], [5.98, 6.37, 4.63], [5.13, 10.7, 6.3], [8.63, 2.25, 3.95], [6.96, 2.1, 8.84], [2.39, 10.57, 10.29], [5.47, 2.77, 0.35], [7.03, 8.76, 5.17], [8.5, 10.32, 8.96], [9.27, 1.88, 7.11], [1.62, 9.71, 2.52], [5.86, 8.36, 2.1], [9.19, 4.9, 5.42]]}}, "density": {"method": "It's an input.", "g_per_cm3": 2.54}, "pressure": {"method": "The static pressure at that density, in r²SCAN+rVV10 by our DFT code.", "known_error": "It was within 1.5 GPa of VASP's in 19 films. It depends on the quench, and isn't a prediction of a deposited film's stress.", "gpa": -8.5}, "thermal_conductivity": {"method": "Calculated by the harmonic theory of Allen and Feldman, in r²SCAN+rVV10 without spin, by our plane-wave PAW DFT code. That relaxed the cell's atoms again at its volume, to 0.003 eV/Å, and found its force constants by perturbation theory, at 500 eV and the k-point (¼, ¼, ¼). They were interpolated to 4×4×4 wavevectors. The long-ranged forces of the Born charges are left out in this cell, where the filled and empty levels at that k-point, which may be a defect's, lie within 0.5 eV, and the levels there are smeared by 0.05 eV. A mode's diffusivity sums its couplings to the others by the heat flux, and we gave that sum's delta function a Gaussian's standard deviation of 1.7 meV, which is four spacings of the lower half of the modes. The modes have Bose–Einstein statistics, and the structure is frozen at every temperature. Anharmonicity, the long free paths of sound waves, any electrons' heat and a film's interfaces are left out.", "known_error": "It failed its check, and can read far too low. For 17 films of silicon nitride, silicon and carbon at room temperature, it gave a median 0.7 of the measured value, and 0.4 to 1.0 for eight in ten. It told them apart no better than one constant does. Hydrogenated silicon came out at a third of the measured value, and a bulk diamond-like carbon at under a tenth. Three carbon films read 0.8 to 1.5 at room temperature, and 0.4 to 0.9 at 100 K.", "cautions": ["Some of these results are doubtful; see the notes after them."], "at_300_k_w_per_m_k": 1.24, "along_x_y_and_z_at_300_k_w_per_m_k": [1.19, 1.25, 1.26], "by_temperature_w_per_m_k": {"100 K": 0.517, "150 K": 0.806, "200 K": 1.01, "250 K": 1.14, "300 K": 1.24, "400 K": 1.35, "500 K": 1.41, "600 K": 1.44}, "notes_on_the_results": {"cautions": ["In this cell, halving or doubling the Gaussian changes the value at 300 K by 13%.", "In this cell, halving or doubling the Gaussian changes the value at 100 K by 27%."]}}, "run_times": ["r²SCAN+rVV10 relaxation, perturbation theory and Allen–Feldman sums in our DFT code (100 atoms): 439 s on 16 vCPUs (AMD EPYC)."]}